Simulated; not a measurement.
{"formula": "WCo3", "space_group": "Pm-3m", "property": "magnetocrystalline anisotropy and orbital moments", "method": {"name": "r²SCAN with spin–orbit coupling, by second variation with a local stand-in for r²SCAN's exchange–correlation kernel in the spins' response", "program": "dft", "known_error": "We haven't tested its orbital moments against measurements."}, "notes": ["Orbital moments are means over a site's atoms, within atomic spheres, in second variation, and positive where parallel to the atom's spin.", "The finest k-mesh has 864 points, with 39 empty bands and a smearing of 0.1 eV.", "The remaining notes are on the crystal's structure and ground state.", "r²SCAN puts the magnetic metals Cr, Fe and Co too low in energy beside many of their compounds, so one that has been made can seem unstable, most of all where that element is among its competing phases.", "r²SCAN can give a metal moments that are too large, or that the real one lacks, and can choose the wrong order."], "values": {"anisotropy_constant_MJ_per_m3": null, "spin_magnetisation_T": 0.26, "orbital_moments_μB": {"spins along a": {"W": 0.006, "Co": 0.015}}}, "structure": {"cell": {"a": 3.565}, "sites": [["W", "1a", 0, 0, 0], ["Co", "3c", 0, 0.5, 0.5]], "relaxed_in": "r²SCAN", "starting_structure": "a calculated one from the Open Quantum Materials Database"}, "ground_state": {"method": "r²SCAN", "program": "dft", "energy_above_hull_meV_per_atom": 147, "magnetic_order": "ferromagnetic"}, "notes_on_the_results": {"notes": ["Spin–orbit coupling is added to the collinear state by second variation. In r²SCAN the spin moments within atomic spheres are W −0.18, Co 0.48 μB.", "The crystal and its order are cubic, so to second order in the coupling no direction is favoured. The fourth-order constant that is left isn't calculated. In a metal it is usually some hundredths of a MJ/m³, but can be much more where an atom has a large orbital moment.", "The remaining notes are on the crystal's structure and ground state.", "Another structure of this formula, a measured one (COD 1524836) in space group P6_3/mmc, lies 59 meV per atom below the crystal."]}, "run_times": {"this_property": ["r²SCAN single point with force-theorem magnetic anisotropy (4 atoms, 864 k-points, spin-polarised): 10 s on 4 vCPUs (AMD EPYC)."]}}